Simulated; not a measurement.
{"formula": "ZnGeAsP", "space_group": "I2_12_12_1", "property": "band gap", "method": {"name": "HSE06, without phonons or spin–orbit coupling, but for the values that name the coupling", "program": "dft", "known_error": "In our tests on 150 semiconductors to which it gave 1 to 4 eV, HSE06 missed the measured gap by 0.3 eV on average, and was up to about 1 eV too narrow in ionic ones."}, "notes": ["Coordinates of k are in the reciprocal axes of the conventional cell."], "structure": {"cell": {"a": 5.535, "b": 5.574, "c": 10.973}, "sites": [["Zn", "4c", 0, 0.25, 0.1167], ["Ge", "4c", 0, 0.25, 0.6223], ["As", "4a", 0.7532, 0, 0.25], ["P", "4b", 0.25, 0.9919, 0]], "relaxed_in": "r²SCAN", "starting_structure": "a calculated one from the Materials Project"}, "values": {"band_gap_eV": 1.65, "gap_type": "indirect", "valence_top_at": "Γ", "conduction_bottom_at": "zone-boundary point k = (0.5, 0.5, 0)", "least_direct_gap_eV": 1.69, "least_direct_gap_at": "Γ", "band_gap_with_spin_orbit_eV": 1.6}, "ground_state": {"method": "r²SCAN", "program": "dft", "energy_above_hull_meV_per_atom": 7, "band_gap_eV": 1.19, "magnetic_order": "none"}, "notes_on_the_results": {"notes": ["The gap with spin–orbit coupling is HSE06's, less the 0.05 eV that the coupling takes from the gap in r²SCAN on this structure."]}, "run_times": {"this_property": ["HSE06 single point with band energies (8 atoms, 5×5×5 k-mesh, bands at 4 k-points): 1.7 min on 16 vCPUs (AMD EPYC).", "r²SCAN+SOC single point with band energies (8 atoms, 72 k-points, with a search for the band edges): 2.6 min on 16 vCPUs (Intel Xeon).", "Together these used 69 vCPU-minutes.", "Of these, the runs added for a study of the band edges with spin–orbit coupling used 42 vCPU-minutes."]}}